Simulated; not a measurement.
{"formula": "BaSrMnO4", "space_group": "I4mm", "property": "lattice thermal conductivity", "of": {"temperature_K": 300}, "method": {"name": "the phonons' Boltzmann equation with three-phonon, four-phonon and isotope scattering but none by spins, and wave-like tunnelling between branches, on forces from r²SCAN+U", "program": "The DFT code, phono3py 4.13 and FourPhonon 1.3, with our own scripts for the force constants", "known_error": "In our test of r²SCAN near 300 K on 44 crystals that are bonded in three dimensions, it lay typically 13% above single crystals' measured values and 50% above polycrystals', and one in ten was off by a factor of 2. None of those was a metal or a magnet, or held hydrogen."}, "notes": ["Ba and Sr are ordered here on sites with like surroundings, over which a real sample may mix them at random. The conductivity is the ordered model's. Scattering by disorder is left out, so the disordered alloy's may be several times lower, above all where it mixes unlike masses.", "The conductivity is a mean over directions, for the perfect lattice as it is at 0 K, whether or not that survives to this temperature.", "The force constants were fitted to the forces in 72 randomly displaced supercells, with Born charges found by perturbation theory with PBEsol+U, on the crystal as relaxed in that, with a U of 3.9 eV on Mn.", "The strongest bonds set the cubic forces' share, which says little of a loosely held atom.", "The carriers' medians are weighted by the heat that each mode carries, and that of the free path needn't be the product of the other two. These medians follow whichever modes still carry the heat, so more scattering can raise them.", "Branches are counted from the lowest at each wavevector.", "The phonons' mesh has 1,690 wavevectors, and a listed mode's share of the heat is that of all its equivalent wavevectors together. The modes nearest Γ also stand for the longer waves that the mesh misses, so their shares, and those of the lowest frequencies, depend on the mesh.", "Tunnelling between branches is in the conductivity, and is left out of the shares of the heat and of the medians.", "An element's sites are numbered in the order in which the structure lists them.", "The heat capacity and the diffusivity too are the vibrations' alone.", "Wavevectors q are in the reciprocal axes of the conventional cell.", "The remaining notes are on the crystal's structure and ground state.", "In our tests on oxides, the gap in r²SCAN with a U missed measured ones by 0.5 eV on average, and was about as often too wide as too narrow.", "r²SCAN+U can choose the wrong magnetic order, or give one to a crystal that really has none."], "structure": {"cell": {"a": 3.863, "c": 12.923}, "sites": [["Ba", "2a", 0, 0, 0], ["Sr", "2a", 0, 0, 0.2868], ["Mn", "2a", 0, 0, 0.6491], ["O", "2a", 0, 0, 0.4978], ["O", "2a", 0, 0, 0.7974], ["O", "4b", 0, 0.5, 0.1526]], "relaxed_in": "r²SCAN+U (U = 1.7 eV on Mn)", "starting_structure": "a calculated one from the Alexandria database"}, "values": {"conductivity_W_per_m_K": 6.6, "conductivity_by_axis_W_per_m_K": {"a": 7.9, "b": 7.9, "c": 4.0}, "isotopically_pure_conductivity_W_per_m_K": 6.7, "conductivity_in_100_nm_grains_W_per_m_K": 4.5, "conductivity_by_axis_within_one_100_nm_grain_W_per_m_K": {"a": 5.7, "b": 5.7, "c": 2.2}, "frequency_below_which_heat_is_carried_in_100_nm_grains_cm-1": {"50%": 89, "90%": 344}, "percent_of_heat_by_the_lowest_three_branches_in_100_nm_grains": 67, "lattice_thermal_diffusivity_mm2_per_s": 2.7, "isochoric_heat_capacity_MJ_per_m3_K": 2.49, "heat_carriers": {"median_free_path_nm": 40, "median_speed_km_per_s": 3.0, "median_lifetime_ps": 10, "percent_of_heat_capacity_that_carries_half_the_heat": 1.0}, "frequency_below_which_heat_is_carried_cm-1": {"50%": 66, "90%": 275}, "percent_of_heat_by_frequency_cm-1": {"0 to 50": 35, "50 to 100": 37, "100 to 150": 11, "150 to 200": 3, "200 to 250": 2, "250 to 300": 3, "300 to 350": 2, "350 to 400": 3, "over 400": 3}, "percent_of_heat_by_branch": {"1": 29, "2": 25, "3": 23, "4": 2, "5": 4, "6": 3, "7 to 21": 14}, "modes_that_carry_the_most_heat": [{"branch": 1, "at": "q = (1/13, 0, 0)", "equivalent_wavevectors": 4, "frequency_cm-1": 20, "speed_km_per_s": 3.0, "lifetime_ps": 120, "percent_of_heat": 3.5}, {"branch": 3, "at": "q = (1/13, 0, 1/5)", "equivalent_wavevectors": 8, "frequency_cm-1": 48, "speed_km_per_s": 5.7, "lifetime_ps": 21, "percent_of_heat": 3.4}, {"branch": 2, "at": "q = (1/13, 0, 1/5)", "equivalent_wavevectors": 8, "frequency_cm-1": 31, "speed_km_per_s": 3.7, "lifetime_ps": 41, "percent_of_heat": 2.9}, {"branch": 3, "at": "q = (1/13, 0, 0)", "equivalent_wavevectors": 4, "frequency_cm-1": 41, "speed_km_per_s": 6.1, "lifetime_ps": 23, "percent_of_heat": 2.9}, {"branch": 2, "at": "q = (1/13, 0, 0)", "equivalent_wavevectors": 4, "frequency_cm-1": 27, "speed_km_per_s": 3.9, "lifetime_ps": 51, "percent_of_heat": 2.6}, {"branch": 3, "at": "q = (1/13, 1/13, 1/5)", "equivalent_wavevectors": 8, "frequency_cm-1": 64, "speed_km_per_s": 5.7, "lifetime_ps": 13, "percent_of_heat": 2.0}, {"branch": 2, "at": "q = (0, 0, 1/5)", "equivalent_wavevectors": 2, "frequency_cm-1": 15, "speed_km_per_s": 2.9, "lifetime_ps": 210, "percent_of_heat": 1.9}, {"branch": 1, "at": "q = (0, 0, 1/5)", "equivalent_wavevectors": 2, "frequency_cm-1": 15, "speed_km_per_s": 2.9, "lifetime_ps": 210, "percent_of_heat": 1.9}], "heat_capacity_weighted_anharmonic_linewidth_percent_of_frequency": 2.2, "cubic_forces_at_classical_thermal_displacements_percent_of_harmonic": 14, "four_phonon_percent_of_heat_carrying_phonons_scattering": 5, "tunnelling_percent_of_conductivity": 4}, "ground_state": {"method": "r²SCAN+U", "program": "dft", "energy_above_hull_meV_per_atom": 42, "magnetic_order": "antiferromagnetic"}, "notes_on_the_results": {"notes": ["The forces are those of the antiferromagnetic state that was calculated, at 0 K. Its spins then have less symmetry than the crystal, so the fit averages the force constants over their domains, and misses the harmonic forces by 1.6%. Heat that the spins carry is left out, and so is their scattering of phonons. That scattering would lower the lattice's part, above all where the spins are disordered. In our test at 300 K, MnF₂, MnO and MnTe, and NiO and Fe₂O₃ with a U, came out at 0.7 to 1.4 times their measured conductivities, but Cr₂O₃ at 3.4 times.", "The conductivity would be 5% higher without four-phonon scattering, and 2% lower in the relaxation-time approximation.", "Our own correction for the longest sound waves, which phono3py's mesh samples poorly, gives 11% of the conductivity.", "The grains' walls are taken to scatter every phonon. The conductivity in grains includes 0.27 W/(m K) of tunnelling, which was calculated again with the walls' scattering added to the modes' widths. The values by axis within one grain include tunnelling.", "Tunnelling isn't calculated again for the mean values without four-phonon scattering and with one isotope of each element, but is held at 0.27 W/(m K).", "By the fitted force constants, the lowest optical mode at Γ is 117 cm⁻¹, moving the atoms mostly perpendicular to c, with 54% of its kinetic energy on Sr and 44% on Ba; and the lowest mode of the waves that double the cell, at the zone-boundary point q = (0, 0, 1), is 56 cm⁻¹, moving the atoms mostly perpendicular to c, with 47% of its kinetic energy on Ba, 19% on O (10% on O3), 17% on Mn and 17% on Sr. A mode can be low because its atoms are heavy, so these shares needn't show which atom is held most loosely.", "A separate calculation of its harmonic spectrum, by frozen waves, found no imaginary mode at its own wavevectors."]}, "run_times": {"this_property": ["Drawing of randomly displaced supercells: 2 s on 4 vCPUs (AMD EPYC).", "r²SCAN+U single point, 76 runs (spin-polarised): from 15 s (42 atoms, 12 k-points) to 1.9 min (70 atoms, 16 k-points) on 16 vCPUs (Intel Xeon), summing to 58 min.", "PBEsol+U single point, 3 runs (14 atoms, spin-polarised): from 20 s (75 k-points) to 56 s (256 k-points) on 4 vCPUs (Intel Xeon), summing to 1.9 min.", "PBEsol+U relaxation (14 atoms, 120 k-points, spin-polarised, 6 steps): 16 s on 16 vCPUs (Intel Xeon).", "PBEsol+U single point with band energies (14 atoms, 200 k-points, bands at 133 k-points, spin-polarised): 50 s on 16 vCPUs (Intel Xeon).", "PBEsol+U single point with band energies (14 atoms, 200 k-points, bands at 8 k-points, spin-polarised): 36 s on 4 vCPUs (Intel Xeon).", "PBEsol+U DFPT permittivity and Born charges with their ground state (14 atoms, 200 k-points, 540-point k-mesh for the density and further k-points of its own for the field's response, spin-polarised): 6.4 min on 16 vCPUs (Intel Xeon).", "phono3py and FourPhonon, phonon Boltzmann transport with three-phonon scattering and randomly sampled four-phonon processes, after a fit of force constants to given forces (7 atoms, 1,690 three-phonon q-points): 6.4 min on 16 vCPUs (AMD EPYC).", "Together these used 19 vCPU-hours."]}}